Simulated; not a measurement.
{"formula": "Mg5In2", "space_group": "Ibam", "property": "a calculation that gave no result", "of": {"calculation": "a search for hops in a learned potential", "settings": {"ion": "Mg", "by": "vacancy"}}, "method": {"name": "a search for hops in a learned potential, for the crystal as relaxed in r²SCAN", "program": "UPET 0.3.1, and the DFT code"}, "structure": {"cell": {"a": 7.311, "b": 14.091, "c": 6.216}, "sites": [["Mg", "4a", 0, 0, 0.25], ["Mg", "8g", 0, 0.2327, 0.25], ["Mg", "8j", 0.1642, 0.4115, 0], ["In", "8j", 0.2326, 0.622, 0]], "relaxed_in": "r²SCAN", "starting_structure": "a calculated one from the Materials Project"}, "ground_state": {"method": "r²SCAN", "program": "dft", "energy_above_hull_meV_per_atom": 0, "magnetic_order": "none"}, "notes_on_the_results": {"notes": ["No barrier is given for Mg by vacancies, since the lowest path that was found between Mg's own sites needs a hop of 3.98 Å, while In's lie 2.94 Å from them, so that a cycle of jumps through those, which isn't tried, may be lower. So DFT had no sound path to calculate. The search ran in the learned potential PET-MAD, in a supercell of 56 atoms that repeats every 9.6 Å, with the crystal's lattice held. The vacancy and its saddles were then relaxed again in a cell of 224 atoms (18.8 Å), whose energies are given. The vacancy is lowest at Mg1. It is 0.05 eV higher at Mg3 and 0.14 eV higher at Mg2. Energies are counted from the vacancy's lowest form. The vacancy's lowest hops are one from Mg3 to Mg3, of 3.46 Å along ⟨210⟩, with its saddle at 0.32 eV; one from Mg3 to Mg3, of 3.98 Å in the bc plane, at 0.40 eV; one from Mg3 to Mg3, of 3.93 Å in the ac plane, at 0.40 eV; one from Mg2 to Mg2, of 3.11 Å along c, at 0.41 eV; one from Mg1 to Mg3, of 3.16 Å, at 0.45 eV. Of 11 candidate hops, 9 were followed to a saddle. As the potential relaxes them, without DFT, the hops that it followed to a saddle cross the crystal along c at 0.40 eV, which fails a check and may be far off. That figure doesn't count as a value. Every barrier, place, length and energy here, but the perfect crystal's, comes from structures that the learned potential relaxed and DFT didn't. Within one search, any second potential only recalculates the energies, with no atom moved, and its figures aren't given here."]}, "run_times": {"this_calculation": ["The learned potential PET-MAD, relaxations and nudged elastic bands for a vacancy's hops, then single points of the smaller cell in PET-OMat (55 atoms, at least 9 paths, minima and saddles relaxed again with 223 atoms): 2.6 min on 16 vCPUs (AMD EPYC)."]}}